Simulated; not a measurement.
{"material": "amorphous SiO₂/largely crystalline HfO₂ with an oxide layer of 50% Rb and 50% Tb", "family": "dipole layers between amorphous silica and largely crystalline hafnia", "design": {"dopant": "Rb", "codopant": "Tb", "share": 50}, "added_cations_1e14_per_cm2": {"Rb": 3.63, "Tb": 3.63}, "method": "Learned potentials made this structure. NEP89 quenched the two films, and PET-MAD relaxed them, and then, with every mass set to 25 u, melted the middle of the stack at 5000 K, held it at 3200 K for 4.5 ps, cooled it to 1400 K in 9 ps and then to 100 K, and relaxed it. r²SCAN in our DFT code at 500 eV (PAW, Γ point, dipole correction) then relaxed it for up to 12 steps, towards 0.12 eV/Å. Atoms tagged 0 stayed where the potentials put them, and those tagged 2 moved as one body. The undoped stacks' and crystalline oxides' values were calculated beforehand in our DFT code, with the same PAW files. A threshold shift is the vacuum step of a blank, which is the same stack with a layer of HfO₂, less this stack's. The learned potential is poor for open 4f shells, so it melted Y in place of Tb, and only the DFT relaxation tells the two apart. There Tb is trivalent, with its 4f electrons held in the core, so their levels are left out of the gap.", "check_against_measurements": "This method missed its check: for six elements, differences between mean shifts were 0.32 V off, where 0.25 was allowed and predicting no change gives 0.44. That supports a large change's direction, and not its size. The other quantities are unchecked. No measured shift was compared for Rb. No measured shift was compared for Tb.", "limits": "There is no silicon channel, gate metal or fixed charge, and the layer was put at the interface by hand. The potentials have no explicit long-range electrostatics. PET-MAD's energies favour large dipoles more than r²SCAN's do, so it probably exaggerates differences between layers. The slab's free faces can set its gap. The melt's height is fixed by an assumed volume for each oxide, which the added thickness mostly repeats.", "note": "This is one small glass. Its step scatters from glass to glass by 0.6 to 1.2 V, depending on the layer, so only the mean of many is a prediction. A state's shares are as our DFT code divides it among the atoms, and another division would give other shares.", "caution": "Some of these results are doubtful; see the notes after them.", "zero_of_the_shifts": "The blank only adds HfO₂ to HfO₂, which should shift nothing, yet its vacuum step lies 0.26 ± 0.05 V from that of the stack with no layer, for an unknown cause. So the zero of these shifts is unsure by about that much, and those from the blank were mostly more negative than the measured ones.", "threshold_shift_of_all_cells_V": {"mean": -1.155, "standard_error": 0.095, "cells": 125, "mean_from_the_stack_with_no_layer": -0.887}, "r2SCAN": {"vacuum_step_hafnia_less_silica_eV": 0.421, "slab_gap_eV": 3.08, "highest_filled_state_shares": {"O": 0.94, "Si": 0.0, "Hf": 0.05, "Tb": 0.0, "Rb": 0.01}, "lowest_empty_state_shares": {"O": 0.63, "Si": 0.26, "Hf": 0.0, "Tb": 0.04, "Rb": 0.07}, "threshold_shift_V": -1.914, "largest_force_left_eV_per_angstrom": 0.469, "dopants": {"Rb": {"effective_coordination_number": 5.31, "oxygen_bond_angstrom": 2.946, "share_of_its_oxygens_on_Si": 0.35, "share_of_its_oxygens_on_Hf": 0.7}, "Tb": {"effective_coordination_number": 4.69, "oxygen_bond_angstrom": 2.229, "share_of_its_oxygens_on_Si": 0.32, "share_of_its_oxygens_on_Hf": 0.63}}, "Si_O_Si_bridges": 45, "oxygens_on_one_Si": 6, "O_O_bonds": 0}, "HSE06_on_that_structure": {"vacuum_step_hafnia_less_silica_eV": 0.354, "slab_gap_eV": 4.047}, "structure_from_the_learned_potentials": {"cell_angstrom": [10.5, 10.5, 29.0], "elements": "O Si Si O O Si Si O O Si O O Si O O O O O Si O O O O O O O O O Si O O Si O O O Si Si O O O Si O O O Si O O Si O O Si Si Si O Si O O O O Si O O Si Si Si O Si Si O O O O Hf Hf O Hf Hf O O O Hf Hf O O O O O O O O O O Hf O O O Hf Hf Hf O O O O O O Hf O Hf O O O O O O O O O Hf Hf Hf O O O Hf O O O Hf O O Hf Hf Hf O O Hf O O Hf O O Hf O Hf O O O Tb Rb O Rb O Rb Rb Tb Tb O O O Tb", "tags": "1000101111101001001100001010101011101111000010000101110001101010001001101211121122121222121222211212211122211212112222212111111212112122221111221111111111111111", "positions_angstrom": [[10.281, 0.083, 9.798], [2.773, 7.508, 5.927], [5.548, 6.995, 6.731], [3.584, 1.217, 7.672], [3.077, 3.298, 12.095], [3.217, 6.475, 8.437], [10.398, 5.138, 10.452], [2.853, 3.182, 14.679], [4.484, 0.973, 10.373], [4.666, 0.413, 11.934], [8.35, 2.549, 8.982], [2.497, 7.604, 7.527], [2.652, 2.299, 13.35], [8.548, 8.969, 5.769], [0.393, 4.509, 6.506], [6.181, 0.789, 12.294], [6.854, 7.806, 7.243], [10.115, 5.268, 8.869], [3.279, 0.938, 9.278], [4.315, 9.326, 11.956], [9.142, 8.653, 8.34], [6.147, 5.694, 5.97], [2.276, 0.732, 5.54], [8.913, 0.657, 7.306], [1.351, 4.464, 10.592], [10.33, 0.14, 5.162], [8.756, 0.856, 11.961], [8.212, 4.478, 7.213], [8.975, 10.323, 10.746], [4.796, 1.503, 5.39], [9.154, 4.056, 10.968], [2.027, 4.667, 6.459], [3.136, 7.17, 9.934], [7.711, 0.078, 9.657], [2.373, 2.241, 9.698], [0.05, 9.358, 8.76], [5.584, 4.113, 9.448], [2.674, 9.934, 9.582], [3.726, 1.056, 13.113], [1.603, 8.522, 11.766], [6.69, 4.342, 6.67], [7.545, 0.778, 5.046], [4.416, 7.71, 5.775], [2.776, 3.269, 6.05], [7.527, 0.802, 13.21], [5.593, 3.934, 7.812], [2.401, 5.958, 5.492], [9.656, 5.201, 7.321], [9.346, 6.672, 6.71], [7.912, 2.222, 13.865], [8.824, 0.057, 5.774], [2.716, 3.574, 10.577], [0.019, 7.919, 12.1], [0.833, 8.152, 9.453], [1.202, 10.078, 5.867], [2.55, 5.073, 7.948], [4.798, 6.534, 8.091], [10.271, 6.464, 11.329], [4.072, 4.367, 9.964], [6.364, 1.635, 5.803], [6.989, 5.062, 9.66], [6.475, 1.238, 7.385], [7.823, 3.64, 10.062], [3.366, 1.736, 6.157], [7.773, 1.135, 8.368], [0.888, 9.844, 7.458], [2.209, 8.506, 10.235], [8.456, 7.984, 7.035], [6.737, 3.186, 5.558], [9.279, 8.844, 11.398], [6.339, 2.972, 10.405], [1.851, 8.677, 5.274], [4.444, 3.328, 19.742], [4.568, 2.182, 23.528], [4.84, 2.093, 18.264], [8.313, 3.274, 19.792], [1.03, 8.825, 19.615], [2.817, 1.034, 23.952], [0.153, 6.198, 16.469], [8.662, 7.097, 18.864], [2.815, 10.1, 22.425], [6.32, 10.098, 22.423], [1.168, 4.293, 18.17], [4.568, 3.435, 21.946], [7.477, 9.47, 17.926], [6.32, 8.726, 23.893], [9.818, 8.725, 23.905], [8.079, 8.687, 21.942], [3.063, 6.578, 13.534], [2.816, 6.287, 23.954], [5.029, 8.561, 14.823], [4.568, 0.711, 22.138], [9.815, 4.845, 22.429], [8.067, 5.963, 22.134], [6.319, 1.034, 23.951], [0.023, 7.804, 13.661], [7.938, 8.751, 19.698], [4.567, 7.433, 23.525], [4.058, 8.017, 16.67], [1.06, 8.687, 21.942], [8.07, 3.437, 21.945], [9.768, 9.574, 20.252], [6.227, 7.523, 19.93], [6.223, 10.077, 20.231], [1.067, 0.714, 22.136], [2.814, 4.846, 22.432], [4.566, 5.96, 22.139], [1.088, 3.19, 19.907], [6.367, 4.346, 20.248], [6.319, 3.475, 23.9], [0.916, 9.338, 17.77], [8.07, 0.714, 22.133], [3.015, 6.256, 16.504], [3.666, 7.43, 18.73], [1.067, 3.436, 21.949], [2.814, 8.726, 23.893], [6.318, 6.285, 23.952], [8.07, 2.181, 23.527], [6.318, 4.847, 22.428], [3.404, 8.432, 13.65], [4.569, 8.686, 21.942], [4.514, 4.768, 18.31], [2.832, 4.723, 20.311], [4.608, 8.802, 19.831], [5.944, 7.318, 16.817], [8.294, 4.524, 18.12], [9.99, 2.136, 19.71], [8.069, 7.433, 23.524], [9.924, 4.709, 20.282], [9.813, 3.473, 23.903], [6.152, 0.603, 18.15], [6.945, 9.125, 15.839], [1.064, 7.434, 23.526], [7.415, 1.788, 19.034], [9.814, 6.281, 23.954], [9.818, 10.095, 22.427], [9.818, 1.03, 23.954], [1.065, 5.962, 22.138], [2.693, 5.693, 18.453], [8.648, 8.259, 15.808], [2.746, 2.173, 19.821], [9.994, 5.699, 18.322], [2.818, 3.476, 23.904], [1.067, 2.18, 23.531], [1.047, 6.851, 19.2], [7.616, 9.957, 14.024], [0.083, 4.486, 13.85], [0.235, 8.314, 15.936], [5.568, 3.086, 15.64], [1.182, 1.694, 13.157], [6.242, 7.876, 10.524], [6.37, 0.541, 16.209], [2.457, 1.091, 17.135], [8.399, 5.858, 14.696], [6.507, 5.931, 18.533], [9.881, 2.776, 13.016], [4.568, 9.64, 17.932], [2.778, 9.653, 20.294], [2.492, 8.834, 15.37], [1.847, 5.243, 14.8]]}, "structure_after_r2SCAN": {"cell_angstrom": [10.5, 10.5, 29.0], "elements": "O Si Si O O Si Si O O Si O O Si O O O O O Si O O O O O O O O O Si O O Si O O O Si Si O O O Si O O O Si O O Si O O Si Si Si O Si O O O O Si O O Si Si Si O Si Si O O O O Hf Hf O Hf Hf O O O Hf Hf O O O O O O O O O O Hf O O O Hf Hf Hf O O O O O O Hf O Hf O O O O O O O O O Hf Hf Hf O O O Hf O O O Hf O O Hf Hf Hf O O Hf O O Hf O O Hf O Hf O O O Tb Rb O Rb O Rb Rb Tb Tb O O O Tb", "tags": "1000101111101001001100001010101011101111000010000101110001101010001001101211121122121222121222211212211122211212112222212111111212112122221111221111111111111111", "positions_angstrom": [[10.183, 0.081, 9.783], [2.773, 7.508, 5.927], [5.548, 6.995, 6.731], [3.584, 1.217, 7.672], [3.06, 3.17, 12.046], [3.217, 6.475, 8.437], [10.38, 5.103, 10.453], [2.51, 2.891, 14.568], [4.388, 0.951, 10.336], [4.408, 0.201, 11.793], [8.345, 2.537, 8.976], [2.497, 7.604, 7.527], [2.431, 2.116, 13.167], [8.548, 8.969, 5.769], [0.393, 4.509, 6.506], [5.94, 0.296, 12.24], [6.854, 7.806, 7.243], [10.115, 5.268, 8.869], [3.19, 0.962, 9.239], [3.874, 9.14, 11.605], [9.142, 8.653, 8.34], [6.147, 5.694, 5.97], [2.276, 0.732, 5.54], [8.913, 0.657, 7.306], [1.349, 4.483, 10.61], [10.33, 0.14, 5.162], [8.51, 0.69, 11.899], [8.212, 4.478, 7.213], [8.856, 10.235, 10.658], [4.796, 1.503, 5.39], [9.124, 4.017, 10.937], [2.027, 4.667, 6.459], [3.099, 7.148, 9.928], [7.622, 0.039, 9.582], [2.319, 2.296, 9.612], [0.05, 9.358, 8.76], [5.563, 4.114, 9.448], [2.528, 10.008, 9.514], [3.481, 0.834, 12.976], [1.489, 8.499, 11.78], [6.69, 4.342, 6.67], [7.545, 0.778, 5.046], [4.416, 7.71, 5.775], [2.776, 3.269, 6.05], [7.297, 0.548, 13.147], [5.593, 3.934, 7.812], [2.401, 5.958, 5.492], [9.656, 5.201, 7.321], [9.346, 6.672, 6.71], [7.564, 2.016, 13.754], [8.824, 0.057, 5.774], [2.689, 3.571, 10.555], [-0.095, 7.883, 12.017], [0.868, 8.207, 9.501], [1.202, 10.078, 5.867], [2.55, 5.073, 7.948], [4.798, 6.534, 8.091], [10.182, 6.425, 11.303], [4.06, 4.362, 9.973], [6.364, 1.635, 5.803], [6.97, 5.056, 9.648], [6.475, 1.238, 7.385], [7.8, 3.643, 10.025], [3.366, 1.736, 6.157], [7.773, 1.135, 8.368], [0.888, 9.844, 7.458], [2.303, 8.569, 10.315], [8.456, 7.984, 7.035], [6.737, 3.186, 5.558], [9.164, 8.759, 11.292], [6.327, 2.968, 10.404], [1.851, 8.677, 5.274], [4.18, 3.004, 19.524], [4.316, 1.864, 23.285], [4.598, 1.735, 18.087], [8.058, 2.972, 19.535], [0.775, 8.534, 19.43], [2.565, 0.716, 23.709], [-0.094, 5.918, 16.285], [8.454, 6.853, 18.628], [2.563, 9.782, 22.181], [6.068, 9.78, 22.18], [0.925, 4.013, 17.93], [4.315, 3.117, 21.703], [7.264, 9.157, 17.641], [6.068, 8.408, 23.65], [9.566, 8.406, 23.661], [7.826, 8.369, 21.698], [2.694, 6.324, 13.393], [2.563, 5.968, 23.71], [4.724, 8.264, 14.493], [4.316, 0.393, 21.894], [9.563, 4.527, 22.186], [7.815, 5.645, 21.89], [6.066, 0.715, 23.708], [-0.101, 7.817, 13.575], [7.706, 8.477, 19.47], [4.315, 7.115, 23.282], [3.799, 7.704, 16.458], [0.807, 8.369, 21.698], [7.818, 3.119, 21.701], [9.51, 9.296, 20.032], [6.006, 7.261, 19.701], [5.995, 9.824, 19.942], [0.814, 0.396, 21.892], [2.562, 4.528, 22.188], [4.314, 5.642, 21.895], [0.835, 2.883, 19.672], [6.115, 4.002, 19.992], [6.067, 3.157, 23.656], [0.592, 9.092, 17.605], [7.817, 0.396, 21.89], [2.754, 5.959, 16.32], [3.507, 7.091, 18.514], [0.814, 3.118, 21.706], [2.561, 8.408, 23.65], [6.065, 5.967, 23.708], [7.817, 1.863, 23.283], [6.065, 4.529, 22.185], [2.945, 8.185, 13.502], [4.316, 8.367, 21.698], [4.261, 4.418, 18.066], [2.584, 4.404, 20.073], [4.373, 8.535, 19.59], [5.678, 6.984, 16.528], [8.044, 4.284, 17.888], [9.733, 1.838, 19.52], [7.817, 7.115, 23.281], [9.661, 4.409, 20.028], [9.561, 3.155, 23.659], [5.956, 0.32, 17.871], [6.669, 8.763, 15.641], [0.812, 7.116, 23.282], [7.294, 1.574, 18.488], [9.562, 5.963, 23.71], [9.566, 9.777, 22.183], [9.565, 0.712, 23.711], [0.813, 5.644, 21.894], [2.456, 5.392, 18.256], [8.272, 7.743, 15.5], [2.477, 1.861, 19.58], [9.76, 5.421, 18.162], [2.565, 3.158, 23.661], [0.814, 1.862, 23.288], [0.835, 6.57, 18.988], [7.528, 9.671, 13.905], [-0.284, 4.305, 13.751], [-0.146, 8.04, 15.805], [5.202, 2.804, 15.499], [0.973, 1.597, 12.771], [6.46, 7.688, 11.775], [6.052, 0.224, 15.919], [2.214, 0.756, 16.933], [7.968, 5.16, 15.032], [6.216, 5.629, 18.334], [9.593, 2.592, 12.902], [4.354, 9.307, 17.656], [2.536, 9.35, 20.031], [2.219, 8.564, 15.271], [1.515, 4.978, 14.71]]}, "notes_on_the_results": {"known_limit": "Where our DFT code holds a lanthanide's 4f shell in the core, it uses pslibrary's PAW files with an added f projector. That projector was set by agreement with VASP, so a repeat in VASP isn't wholly independent. "}, "run_times": ["melt and quench of 2 cells with the learned potential PET-MAD, 64 runs (160 atoms): 2,003 to 4,885 s each on 4 vCPUs (AMD EPYC, Intel Xeon).", "r²SCAN relaxation in our DFT code, 125 runs (160 atoms): 117 to 984 s each on 16 vCPUs (AMD EPYC, Intel Xeon).", "HSE06 single point in our DFT code, 4 runs (160 atoms): 508 to 634 s each on 16 vCPUs (AMD EPYC)."]}